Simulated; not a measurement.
{"title": "The residual resistivity of TaN (WC type) with vacancies on sites of N, 2.9 for each 100 of all its sites, which is 6% of its N sites: a null result", "composition, at.%": {"Ta": 51.5, "N": 48.5}, "the perfect crystal": "TaN (WC type), P-6m2 (187)", "series": ["The residual resistivity of TaN (WC type) with vacancies on sites of N", "The residual resistivity of TaN (WC type) with defects, about 3 for each 100 of all the crystal's sites", "The residual resistivity of nitrides with vacancies on sites of N, about 3 for each 100 of all the crystal's sites"], "method": "The Kubo–Greenwood formula, summed by our own script on the levels and velocities of plane-wave PAW DFT in VASP 6.6.1, in r²SCAN, PBEsol and LDA, all on structures that PBEsol relaxed at 520 eV on 2×2×2 k-points. Each method has one self-consistent run on each cell, on 8 other inequivalent k-points, at 400 eV, with a Gaussian smearing of 0.1 eV and the PBE PAW datasets N and Ta. The runs have no spin, and no moments were tried. A periodic cell conducts perfectly by itself, so each one's conductivity, as a mean over directions, was summed with an added scattering rate η of 0.1 to 0.5 eV (a Lorentzian's half width), and fitted to 1/(ρ + aη) + cη. The result is the cells' mean ρ, and the extrapolation is our own. The atoms are at rest, so it leaves out phonons, as well as grain boundaries, surfaces, spin–orbit coupling and localisation beyond the cell.", "structures found by": "Three supercells of different shapes each had 102 Ta and 102 N sites. In each, 6 random N atoms were taken out. Each cell was shaken and relaxed on the learned potential PET-MAD, and PBEsol then relaxed its atoms and its cell. The disorder is frozen in, and wasn't annealed. We didn't calculate whether the crystal would hold so much, or would hold it in this form, so a real film may instead have other defects, clusters or a second phase.", "our tests": "We compared about 680 of our results with about 3 defects for each 100 sites, in PBEsol, with the dilute limit by another method and program, which they needn't match exactly. In hosts with ample carriers, about 530 defects with no spin gave a median of 0.99 times that limit, with four fifths between 0.78 and 1.22 times, and all between 0.3 and 2.5. Another 70 weak scatterers, whose limit is under 5 µΩ·cm, gave 0.8 to 2.3 times, and 34 that were run with spin 0.2 to 1.9. In semimetals and other hosts with few carriers, 46 gave 0.1 to 3.3 times. That leaves out the cases that we call unresolved and ten whose guests lay in another place, and no larger amount was compared. The functionals share these errors, so their spread is no bound on them.", "lab check": "This method narrowly passed its lab check on crystals. r²SCAN (or PBEsol, for three with moments) was off by a factor of 1.32 on average, where our limit for passing is 1.35, against the measured residual resistivities of 21 crystals with 2 to 26% of vacancies or solutes. It gave 0.6 to 1.3 times the measured value, but 3.5 times for one nitride whose perfect crystal is unstable. It put in the right order all ten pairs that differ only in amount, and whose measured values differ by over 20%. None had interstitials or exchanged atoms, and none was of NiAl, TiN, Ru, Mo, Rh or Ir.", "results": {"r²SCAN": {"the residual resistivity, in µΩ·cm": null, "what the fit gave, which isn't to be taken as the resistivity, µΩ·cm": 354, "the same for the perfect crystal, which should give zero, µΩ·cm": 268.8, "states at the Fermi level, per eV and atom": 0.17}, "PBEsol": {"the residual resistivity, in µΩ·cm": null, "what the fit gave, which isn't to be taken as the resistivity, µΩ·cm": 390, "the same for the perfect crystal, which should give zero, µΩ·cm": 179.2, "states at the Fermi level, per eV and atom": 0.18, "the perfect crystal's states there": 0.033}, "LDA": {"the residual resistivity, in µΩ·cm": null, "what the fit gave, which isn't to be taken as the resistivity, µΩ·cm": 374, "the same for the perfect crystal, which should give zero, µΩ·cm": 178.3, "states at the Fermi level, per eV and atom": 0.18, "the perfect crystal's states there": 0.033}}, "each element's rough share of the states at the Fermi level within the atoms' spheres, in r²SCAN, %": {"Ta": 94, "N": 6}, "the relaxed cells, in PBEsol": {"density, g/cm³": 15.2, "the perfect crystal's density, g/cm³": 15.2, "swelling over the perfect crystal with as many sites, % by volume (unsure by 0.5 points or more)": -0.2, "the largest principal strain of any cell against the perfect crystal, at equal volumes, % (unsure by up to 2 points)": 0.1, "rms move of the atoms from their sites, Å": 0.01, "shortest and typical distance from an atom of the first element to the nearest of the second, Å": {"N–N": [2.86, 2.87], "N–Ta": [2.19, 2.21], "Ta–Ta": [2.85, 2.87]}}, "the first cell": {"vectors, Å": [[8.759, -0.006, -8.62], [5.835, 10.115, 5.75], [7.301, -7.586, 8.617]], "atoms, Å": [["N", 1.46, 0.86, 1.44], ["N", 7.3, -4.21, 7.17], ["N", 5.83, -1.69, 4.3], ["N", 4.38, 0.84, -1.44], ["N", 4.37, 0.85, 1.44], ["N", 4.38, 0.84, 4.31], ["N", 10.22, -4.21, 4.31], ["N", 10.22, -4.22, 7.17], ["N", 8.76, -1.68, 1.44], ["N", 8.76, -1.69, 4.31], ["N", 8.75, -1.69, 7.18], ["N", 7.3, 0.83, -4.31], ["N", 7.3, 0.85, -1.43], ["N", 7.29, 0.84, 1.44], ["N", 7.29, 0.85, 4.31], ["N", 7.29, 0.83, 7.19], ["N", 5.82, 3.37, 1.44], ["N", 5.84, 3.37, 4.32], ["N", 4.38, 5.92, 4.32], ["N", 13.13, -4.21, 4.3], ["N", 5.85, 3.36, -1.44], ["N", 11.66, -1.69, -1.45], ["N", 11.68, -1.68, 1.45], ["N", 11.68, -1.69, 4.31], ["N", 11.68, -1.69, 7.18], ["N", 11.67, -1.7, 10.05], ["N", 10.22, 0.83, -4.31], ["N", 10.22, 0.85, -1.43], ["N", 10.22, 0.84, 1.44], ["N", 10.21, 0.84, 4.31], ["N", 10.22, 0.84, 7.18], ["N", 10.21, 0.84, 10.05], ["N", 8.75, 3.37, 1.45], ["N", 8.76, 3.37, 4.32], ["N", 8.75, 3.37, 7.18], ["N", 7.29, 5.9, 1.44], ["N", 7.29, 5.91, 4.31], ["N", 7.3, 5.9, 7.18], ["N", 16.06, -4.23, 1.43], ["N", 8.76, 3.37, -4.31], ["N", 14.61, -1.69, 1.45], ["N", 14.6, -1.68, 4.31], ["N", 14.6, -1.7, 7.18], ["N", 13.14, 0.83, -1.44], ["N", 13.14, 0.84, 1.44], ["N", 13.14, 0.84, 4.31], ["N", 13.14, 0.84, 7.18], ["N", 13.13, 0.84, 10.04], ["N", 11.68, 3.37, -4.3], ["N", 11.67, 3.36, -1.43], ["N", 11.68, 3.37, 1.44], ["N", 11.68, 3.37, 4.31], ["N", 11.68, 3.37, 7.18], ["N", 11.68, 3.37, 10.05], ["N", 10.21, 5.89, -1.43], ["N", 10.22, 5.9, 1.45], ["N", 10.22, 5.9, 4.31], ["N", 10.21, 5.9, 7.18], ["N", 10.22, 5.9, 10.04], ["N", 8.75, 8.43, 4.31], ["N", 2.92, -1.68, 1.44], ["N", 17.53, -1.7, 1.45], ["N", 17.52, -1.68, 4.31], ["N", 16.06, 0.84, 1.44], ["N", 16.06, 0.84, 4.31], ["N", 16.06, 0.84, 7.18], ["N", 8.76, 8.42, 1.44], ["N", 14.59, 3.36, -1.43], ["N", 14.6, 3.36, 1.44], ["N", 14.61, 3.38, 4.31], ["N", 14.6, 3.37, 7.18], ["N", 14.6, 3.37, 10.05], ["N", 8.75, -6.75, 7.17], ["N", 13.13, 5.89, -1.43], ["N", 13.13, 5.89, 1.44], ["N", 13.15, 5.9, 4.32], ["N", 13.14, 5.9, 7.18], ["N", 7.3, -4.22, 4.3], ["N", 11.68, 8.42, 1.44], ["N", 5.84, -1.69, -1.43], ["N", 5.84, -1.68, 1.43], ["N", 18.99, 0.84, 4.31], ["N", 11.67, 8.42, -1.43], ["N", 17.52, 3.36, 1.43], ["N", 17.53, 3.36, 4.3], ["N", 17.52, 3.36, 7.19], ["N", 11.68, -6.75, 4.31], ["N", 16.06, 5.89, 1.43], ["N", 10.23, -4.21, 1.45], ["N", 14.59, 8.43, -1.42], ["N", 8.76, -1.68, -4.31], ["N", 8.77, -1.69, -1.43], ["N", 20.45, 3.36, 4.3], ["N", 14.6, -6.73, 1.43], ["N", 13.15, -4.22, -1.46], ["N", 11.67, -1.69, -4.32], ["Ta", 8.75, 0.0, -8.61], ["Ta", 5.84, -5.05, 5.74], ["Ta", 4.38, -2.53, 2.87], ["Ta", 16.05, 2.52, 11.49], ["Ta", 2.91, 0.0, 0.0], ["Ta", 2.92, 0.01, 2.87], ["Ta", 8.77, -5.06, 2.87], ["Ta", 8.76, -5.06, 5.74], ["Ta", 8.75, -5.06, 8.6], ["Ta", 7.31, -2.53, 0.0], ["Ta", 7.3, -2.53, 2.87], ["Ta", 7.3, -2.53, 5.74], ["Ta", 13.14, -7.58, 2.87], ["Ta", 5.84, -0.01, -2.87], ["Ta", 5.84, 0.0, 0.0], ["Ta", 5.83, 0.0, 2.87], ["Ta", 5.83, -0.01, 5.74], ["Ta", 4.38, 2.53, -0.01], ["Ta", 4.38, 2.53, 2.88], ["Ta", 11.67, 5.06, -5.73], ["Ta", 11.7, -5.06, 0.0], ["Ta", 11.68, -5.07, 2.86], ["Ta", 11.68, -5.06, 5.74], ["Ta", 10.21, -2.53, -2.87], ["Ta", 10.23, -2.51, 0.01], ["Ta", 10.23, -2.53, 2.87], ["Ta", 10.22, -2.53, 5.75], ["Ta", 10.22, -2.53, 8.61], ["Ta", 8.76, -0.01, -5.75], ["Ta", 8.76, 0.01, -2.87], ["Ta", 8.76, 0.01, 0.0], ["Ta", 8.76, 0.0, 2.88], ["Ta", 8.75, -0.01, 5.75], ["Ta", 8.75, -0.01, 8.62], ["Ta", 7.29, 2.52, -2.89], ["Ta", 7.29, 2.52, 0.02], ["Ta", 7.3, 2.53, 2.88], ["Ta", 7.29, 2.53, 5.75], ["Ta", 5.84, 5.04, 0.0], ["Ta", 5.83, 5.06, 2.88], ["Ta", 5.83, 5.07, 5.75], ["Ta", 14.6, -5.06, -0.03], ["Ta", 14.6, -5.06, 2.87], ["Ta", 13.1, -2.55, -2.88], ["Ta", 13.14, -2.52, -0.02], ["Ta", 13.14, -2.51, 2.86], ["Ta", 13.15, -2.54, 5.74], ["Ta", 11.68, -0.01, -2.87], ["Ta", 11.68, -0.01, 0.0], ["Ta", 11.68, 0.0, 2.88], ["Ta", 11.68, 0.0, 5.74], ["Ta", 11.68, 0.0, 8.62], ["Ta", 11.67, 0.0, 11.48], ["Ta", 10.21, 2.53, -5.74], ["Ta", 10.22, 2.52, -2.88], ["Ta", 10.22, 2.52, 0.01], ["Ta", 10.21, 2.53, 2.88], ["Ta", 10.22, 2.53, 5.75], ["Ta", 10.22, 2.52, 8.61], ["Ta", 16.06, -2.53, 5.75], ["Ta", 8.76, 5.06, 0.01], ["Ta", 8.75, 5.05, 2.88], ["Ta", 8.75, 5.06, 5.75], ["Ta", 8.75, 5.06, 8.62], ["Ta", 7.3, 7.58, 2.86], ["Ta", 7.3, 7.59, 5.76], ["Ta", 16.07, -2.55, 0.01], ["Ta", 16.06, -2.54, 2.87], ["Ta", 14.6, -0.02, 0.01], ["Ta", 14.6, -0.01, 2.87], ["Ta", 14.6, 0.0, 5.75], ["Ta", 14.59, 0.0, 8.62], ["Ta", 13.13, 2.53, -2.87], ["Ta", 13.14, 2.52, 0.0], ["Ta", 13.14, 2.53, 2.88], ["Ta", 13.14, 2.53, 5.74], ["Ta", 13.14, 2.52, 8.61], ["Ta", 13.14, 2.53, 11.48], ["Ta", 11.67, 5.05, -2.87], ["Ta", 11.67, 5.05, 0.01], ["Ta", 11.68, 5.06, 2.88], ["Ta", 11.68, 5.06, 5.74], ["Ta", 11.67, 5.06, 8.61], ["Ta", 10.22, 7.58, 0.0], ["Ta", 10.22, 7.59, 2.88], ["Ta", 10.22, 7.59, 5.75], ["Ta", 17.52, 0.0, 2.88], ["Ta", 17.52, 0.0, 5.75], ["Ta", 16.06, 2.52, 0.0], ["Ta", 16.06, 2.53, 2.87], ["Ta", 16.07, 2.54, 5.75], ["Ta", 16.06, 2.52, 8.62], ["Ta", 14.6, 5.05, 0.01], ["Ta", 14.6, 5.06, 2.87], ["Ta", 14.61, 5.07, 5.76], ["Ta", 13.13, 7.58, -2.86], ["Ta", 13.14, 7.58, 0.0], ["Ta", 13.14, 7.58, 2.88], ["Ta", 18.99, 2.51, 2.87], ["Ta", 18.98, 2.53, 5.74], ["Ta", 17.53, 5.03, 2.87], ["Ta", 16.05, 7.58, 0.0]]}, "notes_on_the_results": {"doubts": ["This method couldn't resolve the resistivity, so none is given. The perfect crystal should give zero, but on average over the functionals it gives over half as much as these cells, as the fit can take low transitions between a crystal's own bands for scattering."]}, "run_times": ["relaxations with the learned potential PET-MAD, and not DFT, 4 runs (198 to 204 atoms): 22 to 33 s each on 4 vCPUs (AMD EPYC).", "PBEsol relaxation, in VASP, 4 runs (198 to 204 atoms): 761 to 1,781 s each on 32 vCPUs (AMD EPYC, Intel Xeon).", "r²SCAN single point with optical matrix elements, in VASP, 6 runs (198 to 204 atoms): 926 to 1,633 s each on 32 vCPUs (AMD EPYC).", "PBEsol single point with optical matrix elements, in VASP, 6 runs (198 to 204 atoms): 632 to 1,326 s each on 32 vCPUs (AMD EPYC, Intel Xeon).", "LDA single point with optical matrix elements, in VASP, 6 runs (198 to 204 atoms): 591 to 1,176 s each on 32 vCPUs (AMD EPYC)."]}